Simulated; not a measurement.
{"formula": "Tl3Bi2PuS6", "space_group": "C2/m", "property": "refractive index and optical absorption", "method": {"name": "r²SCAN+rVV10 by independent particles, moved to HSE06's gap, without excitons, local fields, phonons or spin–orbit coupling", "program": "dft", "known_error": "In our test on PbTe, whose gap spin–orbit coupling nearly closes, this method falsely made it a solar cell of 28% efficiency."}, "notes": ["Spin–orbit coupling, which is left out, splits a partly filled f shell, and may change the gap and this spectrum markedly.", "The onsets share the error of HSE06's gap. We have no test on such magnets, and in our tests on four magnetic dioxides of actinides HSE06 missed the measured gap by 0.3 eV on average.", "The remaining notes are on the crystal's structure and ground state.", "A partly filled 5f shell has several states in r²SCAN, and a calculation can end in one that is up to 0.1 eV per atom above the lowest, with another gap and another ranking of the magnetic orders.", "r²SCAN puts the filled 5f levels of plutonium too high and the empty ones too low, so the real gap may be much wider than r²SCAN's.", "The ground state's two gaps alone don't show whether spin–orbit coupling has inverted the bands.", "With spin–orbit coupling a gap in r²SCAN+rVV10 is usually too narrow, unless the bands are inverted, so it needn't be nearer the real one than the gap without.", "r²SCAN+rVV10 can choose the wrong magnetic order, or give one to a crystal that really has none."], "caution": "Some of these results are doubtful; see the notes after them.", "values": {"refractive_index_at_long_wavelengths": 3.0, "electronic_permittivity": 9.0, "refractive_index_at_589_nm": 3.35, "refractive_index_at_589_nm_by_polarisation": {"at 35° from c": 3.35, "at 18° from a": 3.35, "along b": 3.36}, "birefringence_at_long_wavelengths": 0.002, "birefringence_at_589_nm": 0.017, "abbe_number": null, "onset_of_direct_absorption_at_1_per_μm_eV": 2.21, "onset_above_band_gap_eV": 0.62, "onset_of_direct_absorption_at_10_per_μm_eV": 2.95, "direct_absorption_at_589_nm_per_μm": 0.34, "efficiency_of_an_ideal_solar_cell_0.5_μm_thick_by_direct_absorption_percent": 12.4}, "structure": {"cell": {"a": 7.126, "b": 12.297, "c": 7.732, "beta": 107.88}, "sites": [["Tl", "2a", 0, 0, 0], ["Tl", "4g", 0, 0.3329, 0], ["Bi", "4h", 0, 0.1667, 0.5], ["Pu", "2d", 0, 0.5, 0.5], ["S", "4i", 0.238, 0, 0.7097], ["S", "8j", 0.235, 0.3351, 0.7079]], "relaxed_in": "r²SCAN+rVV10", "starting_structure": "a calculated one from the Alexandria database"}, "ground_state": {"method": "r²SCAN+rVV10", "program": "dft", "energy_above_hull_meV_per_atom": 1, "magnetic_order": "antiferromagnetic", "kind_of_order_is_decided_in_this_method": false}, "notes_on_the_results": {"notes": ["Spin–orbit coupling takes much of r²SCAN+rVV10's gap, so this spectrum, which lacks it, may be far from the real one.", "Every transition is moved up by 1.00 eV, which makes the least direct gap 1.70 eV, as in HSE06. The band gap in HSE06 is 1.58 eV, and without phonons nothing is absorbed between the two.", "The transition across r²SCAN+rVV10's least direct gap is forbidden or nearly so: its Kane energy 2|p|²/m is under 0.01 eV. The first transition at that point whose mean Kane energy is 1 eV or more lies 0.97 eV higher.", "Direct absorption that is under 1 per μm, but can still matter in a thick piece, begins at the least direct gap of 1.70 eV.", "Some polarisation reaches 1 per μm at 2.19 eV, and at 2.45 eV all of them do, a spread of 0.26 eV. The first polarisation lies along b and the last at 27° from a, 90° apart. In between, the strongest absorption falls back to 0.92 per μm, at 2.36 eV.", "Up to 9 eV, the mean ε₂, smoothed by 0.1 eV, has a peak of 21 at 4.7 eV.", "Light of 589 nm lies above the direct gap, so the index there is the real part of a complex one, which we haven't tested and which can change fast with the wavelength. The mean index rises by 0.3281 from 656 to 486 nm, for an Abbe number of 7.2, which doesn't count, since the crystal absorbs at or near those wavelengths.", "Sunlight (AM1.5G) offers 26.0 mA/cm² above the band gap of 1.58 eV, of which a film 500 nm thick on a mirror, with no reflection at its front, absorbs 10.7 by direct transitions. With only the radiative loss of a perfect absorber with that gap, a film's efficiency would be 12.4%. That is as uncertain as the absorption near the edge.", "The shift exceeds the gap that it corrects, so the strength of the absorption near the edge is uncertain. Where that absorption is strong, the index is uncertain too, even at long wavelengths. In a magnet one shift for all transitions is crude, and those within an ion's own shell, which colour many such crystals, are missing. With Tl, Bi and Pu, spin–orbit coupling could lower the edge by anything from almost nothing to about 1.2 eV, and no value from this spectrum is corrected for that. If p, d or f levels of Tl, Bi and Pu form a band edge, spin–orbit coupling mixes them, which can brighten a weak or forbidden transition, though not one that parity forbids, and can shrink the spread between polarisations. r²SCAN+rVV10 misplaces the f levels of Pu, so the transitions from or to them are unreliable.", "The remaining notes are on the crystal's structure and ground state.", "The ground state's moments on plutonium are the spins alone, without the orbital moments that spin–orbit coupling brings. The real moments on plutonium, and their order, may be quite different, or they may vanish.", "The magnetic order is undecided, since the lowest states are too close to rank with confidence.", "The magnetic order is in doubt, since the runs that ranked the orders may have filled the orbitals differently."]}, "run_times": {"this_property": ["HSE06 single point with band energies (24 atoms, 12 k-points, bands at 5 k-points, spin-polarised): 14 min on 16 vCPUs (AMD EPYC).", "HSE06 single point with band energies (24 atoms, 12 k-points, bands at 5 k-points, spin-polarised): 11 min on 32 vCPUs (Intel Xeon).", "PBEsol+U single point, 2 runs (24 atoms, 4 k-points, spin-polarised): 15 to 45 s each on 4 vCPUs (Intel Xeon).", "PBEsol+U search for the lowest filling of the orbitals (24 atoms, 4 k-points, spin-polarised, light settings): 2.1 min on 4 vCPUs (Intel Xeon).", "r²SCAN+rVV10 single point with independent-particle optics, 2 runs (24 atoms, 75 k-points, spin-polarised): 3.4 min (1 k-point for the optics, 61 empty bands) and 21 min (140 empty bands, k·p interpolation between the k-points) on 16 vCPUs.", "Together these used 17 vCPU-hours."]}}